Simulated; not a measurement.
{"formula": "V3Ni2N", "space_group": "P4_132", "property": "a calculation that gave no result", "of": {"calculation": "small strains"}, "method": {"name": "small strains, for the crystal as relaxed in r²SCAN", "program": "The DFT code for the ground state"}, "caution": "The crystal's structure or ground state is in some doubt; see the notes after the results.", "structure": {"cell": {"a": 6.358}, "sites": [["V", "12d", 0.125, 0.2051, 0.4551], ["Ni", "8c", 0.0694, 0.0694, 0.0694], ["N", "4a", 0.375, 0.375, 0.375]], "relaxed_in": "r²SCAN", "starting_structure": "a calculated one from the Alexandria database"}, "ground_state": {"method": "r²SCAN", "program": "dft", "energy_above_hull_meV_per_atom": 53, "magnetic_order": "antiferromagnetic", "kind_of_order_is_decided_in_this_method": false}, "notes_on_the_results": {"notes": ["A strained cell's calculation didn't finish.", "The remaining notes are on the crystal's structure and ground state.", "The magnetic order is undecided, since the lowest states are too close to rank with confidence. DFT often gives a metal weak moments that the real one lacks, so this one's may not be real."]}, "run_times": {"this_calculation": ["r²SCAN relaxation in a fixed cell for the elastic constants, 4 runs (24 atoms, 11×11×11 k-mesh, spin-polarised): from 5.6 min (3 steps) to 28 min (6 steps) on 16 vCPUs (Intel Xeon), summing to 61 min.", "r²SCAN relaxation in a fixed cell for the elastic constants (24 atoms, 11×11×11 k-mesh, spin-polarised, 6 steps): 37 min on 32 vCPUs (Intel Xeon).", "r²SCAN relaxation in a fixed cell for the elastic constants (24 atoms, 11×11×11 k-mesh, spin-polarised, 5 steps): 7.2 h on 16 vCPUs (Intel Xeon).", "r²SCAN relaxation in a fixed cell for the elastic constants (24 atoms, 11×11×11 k-mesh, spin-polarised, 5 steps): 79 min on 32 vCPUs (Intel Xeon).", "r²SCAN relaxation in a fixed cell for the elastic constants, with its SCF unconverged, 3 runs (24 atoms, 11×11×11 k-mesh, spin-polarised): 1.9 to 3.3 h each on 32 vCPUs (Intel Xeon), summing to 7.2 h.", "r²SCAN relaxation in a fixed cell for the elastic constants, unfinished (24 atoms, 11×11×11 k-mesh, spin-polarised): 7.9 h on 16 vCPUs (Intel Xeon).", "Together these used 550 vCPU-hours."]}}